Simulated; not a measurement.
{"property": "formation energy and charge levels of a defect in a 2D semiconductor or insulator", "host": "monolayer WSe₂ (2H) under 4% biaxial tension", "formula": "WSe2", "defect": "an adatom of F", "symbol": "F_ad", "series": ["Adatoms on monolayer WSe₂ under 4% biaxial tension, with what is put in changing", "F_ad in monolayer WSe₂, with the biaxial strain changing"], "method": "Plane-wave PAW DFT in our DFT code, on a free-standing monolayer that repeats only in its plane, with no symmetry and no vibrations. r²SCAN+rVV10 made 85 rough relaxations in a cell of 48 sites at one k-point, from different sites, remade bonds, random moves and net spins, and from the lowest neutral shapes among 120 relaxations in the learned potential PET-MAD and in another. r²SCAN+rVV10 relaxed the lowest few at each charge in the main cell of 108 sites at Γ, and HSE06, which has no dispersion here, relaxed the lowest few of those, and each charge's shape at the next. r²SCAN+rVV10 also tried HSE06's lowest. rev-vdW-DF2 relaxed only r²SCAN+rVV10's lowest, or failing that HSE06's. Each of these three functionals has its own lattice, which is strained and held. Forces were brought under 0.025 eV/Å. The charges from −2 to +2 were tried. The screened hybrid is a single point on HSE06's structure. It is r²SCAN with a share of exact exchange that follows the sheet's calculated screening, from 6% at short range to 100% at long range. Spin–orbit coupling is only in the values that name it, which are single points with any moment along the normal. Each listed charge's lowest state in the main cell was tested by our DFT code's search for lower electronic states. A charged cell is corrected to a lone defect by our own form of the dielectric-slab correction (after Komsa and others, Phys. Rev. X 4, 031044), with r²SCAN+rVV10's static polarisabilities and the far atoms' potentials.", "lab_check_and_known_error": "This kind missed its lab check for levels, sites and ionisation energies, and passed it for the type of doping. The levels were measured by tunnelling in Mo and W dichalcogenides on substrates, while these sheets are free, and are themselves uncertain by 0.1 to 0.35 eV. With spin–orbit shifts added, HSE06's one-electron levels missed 21 measured depths by 0.30 eV on average (14% of the gap, against a mark of 10%), mostly by being shallower, and ordered 87% of clearly different pairs rightly. Its charge transition levels missed 12 by 0.29 eV (15%), the screened hybrid's by 0.27 (14%), and both ordered only 55% rightly. HSE06 had the measured type of doping in 24 of 26 cases, and the site, shape or spin in 10 of 14, some of them measured on thicker crystals, and two hosts' ionisation energies missed by 3% on average. Before doubtful measurements were set aside those were 25 of 29, 10 of 15 and, for three hosts, 6%. No formation energy was checked against a measurement. In r²SCAN+rVV10, and mostly in Mo and W dichalcogenides, a cell about twice as large moved formation energies and levels by 0.02 eV on average (under 1% of the mean energy or gap), though a shallow carrier's can move by 0.2. In that functional VASP repeated 49 formation energies to 0.02 eV on average (0.7% of their mean size), and 99 levels to under 0.01 eV (0.3% of the gap). In 59 cases from across this kind, a search with three times the starts found an HSE06 state that was over 0.1 eV lower (4% of a typical gap) at 10 of 195 charges, by up to 0.85 eV, though at none in a Mo or W dichalcogenide.", "definitions": "A defect counts as named while its guests stay near their sites and no other atom leaves its own by most of a bond. Other defects of the same atoms, such as swaps, weren't searched in full. Charge transition levels are thermodynamic, between the lowest shapes and spins found at each charge, and include the weakly screened energy of charging a sheet in vacuum. Of the band gaps, only the screened hybrid's and G₀W₀'s have that energy too, so a level just beyond another method's edge (a negative depth) can be inside a free sheet's gap. The screened hybrid's depths can be a few tenths of an eV too large, as its gap is mostly wider than G₀W₀'s and lacks spin–orbit coupling. A substrate or a dielectric would narrow the gap, and make donors and acceptors shallower. A carrier spreads over the cell if its mean weight on the outer half of the atoms is over 60% of that on all. A charge that is only such a carrier isn't counted, and a method that doesn't hold a charge has no value for its levels. A defect that is positive at mid-gap acts as a donor, and one that is negative as an acceptor, while a neutral one may still be a deep trap. There two charges are given where a level lies within 0.1 eV, and a neutral defect's spread carrier counts as given up. The screening length is 2π times the in-plane polarisability. One-electron levels are Kohn–Sham eigenvalues above that method's valence band, aligned by the far atoms with no charge correction. They're among the ten bands on either side of the last filled one, less those that spread over the cell. Without spin or spin–orbit coupling each holds two electrons. HSE06's solid reservoirs have r²SCAN+rVV10's cells, which are scaled to its own minimum unless they hold layers, chains or molecules. In a limit that is rich in one of the host's elements, the monolayer sets the other's, and no further compound is considered. A method in which the monolayer is unstable against its elements has no such limits. Heights count from the bent sheet, and nearest atoms are in Å from the defect's middle, with z along the normal. Moments are Hirshfeld's. A small v is a vacancy.", "notes": ["At the charge +2, r²SCAN+rVV10 didn't hold a further hole at the defect.", "At the charge -2, r²SCAN+rVV10 didn't hold a further electron at the defect."], "host_values": {"lattice_constants_Å": {"HSE06": [3.419], "r²SCAN+rVV10": [3.431], "rev-vdW-DF2": [3.437]}, "bonds_in_HSE06_Å": {"W–Se": [2.55]}, "band_gap_eV": {"HSE06": 1.49, "screened hybrid": 1.95, "r²SCAN+rVV10": 1.12, "rev-vdW-DF2": 1.09, "r²SCAN+rVV10 with spin–orbit coupling": 0.96}, "valence_band_from_the_vacuum_eV": {"HSE06": -5.59, "screened hybrid": -5.85, "r²SCAN+rVV10": -5.4, "rev-vdW-DF2": -5.42, "r²SCAN+rVV10 with spin–orbit coupling": -5.26}, "static_screening_length_in_r²SCAN+rVV10_Å": 47.7, "formation_energy_eV_per_formula_unit": {"HSE06": -1.8, "r²SCAN+rVV10": -1.48, "rev-vdW-DF2": -1.35}}, "formation_energy_when_neutral_eV": {"from F₂ gas": {"HSE06": -0.47, "r²SCAN+rVV10": -0.72, "rev-vdW-DF2": -0.77}}, "energy_released_as_the_free_neutral_atom_joins_the_sheet_eV": {"HSE06": 1.24, "r²SCAN+rVV10": 1.58, "rev-vdW-DF2": 1.95}, "charge_with_the_Fermi_level_at_mid_gap": {"HSE06": "0 or -1", "screened hybrid": "0 or -1", "r²SCAN+rVV10": "0 or -1", "rev-vdW-DF2": "0 or -1"}, "charges_stable_within_the_gap": {"HSE06": [1, 0, -1], "screened hybrid": [1, 0, -1]}, "charge_transition_levels": [{"transition": "(+1/0)", "caution": "Some of these results are doubtful; see the notes after them.", "from_the_vacuum_eV": {"HSE06": -5.13, "screened hybrid": -5.24, "r²SCAN+rVV10": -5.24, "rev-vdW-DF2": -5.33, "r²SCAN+rVV10 with spin–orbit coupling": -5.24}, "above_the_valence_band_eV": {"HSE06": 0.46, "screened hybrid": 0.6, "r²SCAN+rVV10": 0.16, "rev-vdW-DF2": 0.1, "r²SCAN+rVV10 with spin–orbit coupling": 0.02}, "below_the_conduction_band_eV": {"HSE06": 1.03, "screened hybrid": 1.35, "r²SCAN+rVV10": 0.96, "rev-vdW-DF2": 1.0, "r²SCAN+rVV10 with spin–orbit coupling": 0.94}, "notes_on_the_results": {"caution": ["At the charge +1 the same atoms were 0.2 eV lower as another defect, in r²SCAN+rVV10's rough search, which isn't counted."]}}, {"transition": "(0/-1)", "from_the_vacuum_eV": {"HSE06": -4.76, "screened hybrid": -4.8, "r²SCAN+rVV10": -4.81, "rev-vdW-DF2": -4.93, "r²SCAN+rVV10 with spin–orbit coupling": -4.8}, "above_the_valence_band_eV": {"HSE06": 0.83, "screened hybrid": 1.05, "r²SCAN+rVV10": 0.59, "rev-vdW-DF2": 0.5, "r²SCAN+rVV10 with spin–orbit coupling": 0.46}, "below_the_conduction_band_eV": {"HSE06": 0.65, "screened hybrid": 0.91, "r²SCAN+rVV10": 0.52, "rev-vdW-DF2": 0.6, "r²SCAN+rVV10 with spin–orbit coupling": 0.5}}], "agreement_of_the_methods": "HSE06, r²SCAN+rVV10 and rev-vdW-DF2 agree on the sign of the formation energy from the elements, and span 0.30 eV, or 39% of the largest. HSE06, screened hybrid, r²SCAN+rVV10 and rev-vdW-DF2 agree on its charge at mid-gap, though a level lies close to there. From the vacuum, the 4 functionals' (+1/0) levels span 0.20 eV, or 13% of HSE06's gap. From the vacuum, the 4 functionals' (0/-1) levels span 0.17 eV, or 11% of HSE06's gap.", "states": [{"charge": 1, "method": "HSE06", "net_spin_μB": 0, "structure": "One F lies 1.47 Å beyond the sheet's outer plane of atoms, in line with a site of Se along the normal, with 1 Se at 1.76 Å.", "Bader_charges_e": ["F -0.61"], "one_electron_levels_in_the_gap_eV": {"HSE06": [], "r²SCAN+rVV10 with spin–orbit coupling": []}, "charge_correction_eV": 0.67, "nearest_atoms": ["F 0.00 0.00 3.08", "Se 0.00 0.00 1.32", "W 0.00 -2.12 0.01", "W 1.83 1.06 0.01", "W -1.83 1.06 0.01", "Se 1.74 3.00 1.64", "Se 3.47 0.00 1.64", "Se -1.73 -3.00 1.64", "Se -3.47 0.00 1.64", "Se -1.74 3.00 1.64", "Se 1.73 -3.00 1.64"]}, {"charge": 0, "method": "HSE06", "net_spin_μB": 1, "structure": "One F lies 1.72 Å beyond the sheet's outer plane of atoms, leaning from its nearest atom, with 1 Se at 1.98 Å.", "largest_moments_μB": ["W 0.30", "F 0.29", "Se 0.26"], "Bader_charges_e": ["F -0.61"], "one_electron_levels_in_the_gap_eV": {"HSE06": ["1.18: down, empty, 41% on Se, 37% on W, 22% on F"], "r²SCAN+rVV10 with spin–orbit coupling": ["0.47: empty"]}, "nearest_atoms": ["F 0.00 0.00 3.35", "Se -0.79 0.44 1.59", "Se 2.61 0.46 1.63", "Se 0.89 -2.51 1.63", "W 0.91 1.46 0.02", "W -0.82 -1.53 0.02", "Se 0.88 3.43 1.63"], "next_states_found": [{"higher_by_eV": {"HSE06": 0.39}, "net_spin_μB": 1, "structure": "One F lies 1.58 Å beyond the sheet's outer plane of atoms, in a hollow, with 3 Se at 2.49 and 2.51 (×2) Å. No covalent bond's length joins the F to the sheet."}, {"higher_by_eV": {"HSE06": 0.45}, "net_spin_μB": 1, "structure": "One F lies 1.43 Å beyond the sheet's outer plane of atoms, in line with a site of Se along the normal, with 1 Se at 1.77 Å. Of the host's atoms, these have drawn together: Se–Se from 3.23 to 2.72 Å."}]}, {"charge": -1, "method": "HSE06", "net_spin_μB": 0, "structure": "One F lies 1.63 Å beyond the sheet's outer plane of atoms, in a hollow, with 3 Se at 2.52 (×2) and 2.54 Å. No covalent bond's length joins the F to the sheet.", "Bader_charges_e": ["F -0.80"], "one_electron_levels_in_the_gap_eV": {"HSE06": [], "r²SCAN+rVV10 with spin–orbit coupling": []}, "charge_correction_eV": 0.8, "nearest_atoms": ["F 0.00 0.00 3.25", "Se 0.00 -1.94 1.64", "Se -1.69 0.99 1.64", "Se 1.70 0.99 1.63", "W -1.70 -0.97 0.01", "W 1.70 -0.97 0.00", "W 0.00 1.97 0.01"]}], "lowest_neutral_shapes_of_the_search": [{"method": "r²SCAN+rVV10, roughly, in the small cell", "above_the_lowest_eV": 0.0, "net_spin_μB": 1, "structure": "One F lies 1.70 Å beyond the sheet's outer plane of atoms, leaning from its nearest atom, with 1 Se at 2.00 Å."}, {"method": "r²SCAN+rVV10, roughly, in the small cell", "above_the_lowest_eV": 0.52, "net_spin_μB": 1, "structure": "One F lies 1.45 Å beyond the sheet's outer plane of atoms, in line with a site of Se along the normal, with 1 Se at 1.79 Å. Of the host's atoms, these have drawn together: Se–Se from 3.24 to 2.75 Å."}, {"method": "r²SCAN+rVV10, roughly, in the small cell", "above_the_lowest_eV": 0.61, "net_spin_μB": 1, "structure": "One F lies 0.89 Å beyond the sheet's outer plane of atoms, in line with a site of W along the normal, with 1 W at 2.10 Å."}], "run_times": ["r²SCAN+rVV10 single point in our DFT code (48 atoms): 34 s on 4 vCPUs (Intel Xeon).", "r²SCAN+rVV10 rough relaxations of the search, up to eight in turn, in our DFT code, 16 runs (49 atoms): 161 to 1,499 s each on 4 vCPUs (AMD EPYC 9755).", "relaxations with a learned potential, and not DFT (49 atoms): 3 s on one shared H100.", "relaxations with the learned potential PET-MAD, and not DFT (49 atoms): 71 s on 16 vCPUs (Intel Xeon).", "r²SCAN+rVV10 single point in our DFT code, 5 runs (108 to 109 atoms): 89 to 182 s each on 16 vCPUs (AMD EPYC 9755, Intel Xeon, Intel Xeon 6975P-C).", "r²SCAN+rVV10 relaxation in our DFT code, 7 runs (109 atoms): 140 to 823 s each on 16 vCPUs (AMD EPYC 9755, Intel Xeon 6975P-C).", "HSE06 single point in our DFT code (108 atoms): 774 s on 16 vCPUs (Intel Xeon).", "HSE06 relaxation in our DFT code, 7 runs (109 atoms): 16 to 55 s each on one H100.", "HSE06 search for a lower electronic state in our DFT code, 3 runs (109 atoms): 67 to 89 s each on one H100.", "r²SCAN+rVV10 search for a lower electronic state in our DFT code, 3 runs (109 atoms): 564 to 831 s each on 16 vCPUs (AMD EPYC 9755, Intel Xeon 6975P-C).", "screened hybrid single point in our DFT code (108 atoms): 39 s on one H100.", "screened hybrid single point with a search for a lower electronic state in our DFT code, 3 runs (109 atoms): 69 to 143 s each on one H100.", "rev-vdW-DF2 single point in our DFT code (108 atoms): 129 s on 16 vCPUs (Intel Xeon).", "rev-vdW-DF2 relaxation with a search for a lower electronic state in our DFT code, 3 runs (109 atoms): 135 to 390 s each on 16 vCPUs (AMD EPYC 9755, Intel Xeon 6975P-C).", "r²SCAN+rVV10 spin–orbit single point in our DFT code (108 atoms): 14 s on one H100.", "r²SCAN+rVV10 spin–orbit single point with a search for a lower electronic state in our DFT code, 3 runs (109 atoms): 33 to 57 s each on one H100."]}